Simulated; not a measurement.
{"formula": "GdMgNi4", "space_group": "F-43m", "property": "Bader charges", "method": {"name": "r²SCAN, with Bader's analysis of the density", "program": "our DFT code", "known_error": "In our tests on over 100 crystals, our DFT code's and VASP's mean charges of an element differed by 0.01 e in the median, and by about 0.3 e at most, in perchlorates, where our DFT code's match a calculation with all the electrons."}, "notes": ["A Bader charge is not an oxidation state: in a salt it's usually smaller, and in an alloy it also counts how the atoms share the space.", "Our own script averages the atoms' charges, and gives any maximum of the density on a bond between two like atoms of a non-metal or metalloid to those atoms.", "Electrons between the atoms, as in an electride, count as an atom's unless the density has a maximum there.", "The remaining notes are on the crystal's structure and ground state.", "r²SCAN can choose the wrong magnetic order in a metal."], "values": {"mean_charges_e": {"Gd": 1.3, "Mg": 1.53, "Ni": -0.71}, "mean_basin_volumes_Å3": {"Gd": 16.3, "Mg": 6.0, "Ni": 15.5}}, "structure": {"cell": {"a": 6.965}, "sites": [["Gd", "4a", 0, 0, 0], ["Mg", "4c", 0.25, 0.25, 0.25], ["Ni", "16e", 0.6235, 0.6235, 0.6235]], "relaxed_in": "r²SCAN", "starting_structure": "a calculated one from the Materials Project"}, "ground_state": {"method": "r²SCAN", "program": "our DFT code", "energy_above_hull_meV_per_atom": 0, "magnetic_order": "ferrimagnetic"}, "run_times": {"this_property": ["Our DFT code, r²SCAN single point with Bader charges (6 atoms, 1,024 k-points, spin-polarised): 44 s on 4 vCPUs (AMD EPYC)."]}}